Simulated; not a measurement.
{"formula": "Mg2Pd13", "space_group": "P-1", "property": "electric field gradients and quadrupole couplings", "method": {"name": "r²SCAN", "program": "our DFT code", "known_error": "In our tests on 74 crystals, none a known magnet or with a U, 83 quadrupole couplings lay typically 10% from the measured ones, but small ones can be far off, and in four salts with nearly degenerate d orbitals Fe's Mössbauer splittings were mostly 1.6 to 3 times too large."}, "notes": ["The gradients are for atoms at rest. Vzz is the tensor's principal value of largest size. A coupling is the size of eQVzz/h, for the isotope's tabulated quadrupole moment Q (Stone, IAEA, INDC(NDS)-0833, 2021). A site's number counts its element's sites in the structure's order.", "The gradients are those of the magnetic state, whose order, uneven filling of the orbitals or slight distortion can give a site a gradient or an asymmetry that the structure's symmetry forbids. Where it makes a site's atoms differ, the largest is given. An NQR line leaves out the hyperfine field of that order, which would split it."], "caution": "Some of these results are doubtful; see the notes after them.", "structure": {"cell": {"a": 4.812, "b": 6.795, "c": 7.328, "alpha": 71.61, "beta": 83.66, "gamma": 89.36}, "sites": [["Mg", "2i", 0.0712, 0.1433, 0.6056], ["Pd", "1a", 0, 0, 0], ["Pd", "2i", 0.136, 0.2629, 0.2035], ["Pd", "2i", 0.1996, 0.4041, 0.7994], ["Pd", "2i", 0.269, 0.5346, 0.3991], ["Pd", "2i", 0.3339, 0.6695, 0.0005], ["Pd", "2i", 0.39, 0.8048, 0.6003], ["Pd", "2i", 0.4679, 0.9339, 0.2008]], "relaxed_in": "r²SCAN", "starting_structure": "a calculated one from the Alexandria database"}, "values": {"sites": {"Mg": {"Vzz_1e21_V_per_m2": -0.3, "asymmetry": 0.53, "Vzz_axis": "at 26° to its shortest bond (to Pd)", "isotope": "25Mg", "quadrupole_coupling_size_MHz": 1.46, "highest_NQR_line_MHz": 0.416}, "Pd1": {"Vzz_1e21_V_per_m2": 2.78, "asymmetry": 0.22, "isotope": "105Pd", "quadrupole_coupling_size_MHz": 44.3, "highest_NQR_line_MHz": 13.2}, "Pd2": {"Vzz_1e21_V_per_m2": -1.04, "asymmetry": 0.47, "isotope": "105Pd", "quadrupole_coupling_size_MHz": 16.6, "highest_NQR_line_MHz": 4.79}, "Pd3": {"Vzz_1e21_V_per_m2": -0.86, "asymmetry": 0.7, "isotope": "105Pd", "quadrupole_coupling_size_MHz": 13.7, "highest_NQR_line_MHz": 3.8}, "Pd4": {"Vzz_1e21_V_per_m2": 0.62, "asymmetry": 0.64, "isotope": "105Pd", "quadrupole_coupling_size_MHz": 9.96, "highest_NQR_line_MHz": 2.79}, "Pd5": {"Vzz_1e21_V_per_m2": -0.89, "asymmetry": 0.6, "isotope": "105Pd", "quadrupole_coupling_size_MHz": 14.2, "highest_NQR_line_MHz": 4.01}, "Pd6": {"Vzz_1e21_V_per_m2": 0.75, "asymmetry": 0.46, "isotope": "105Pd", "quadrupole_coupling_size_MHz": 12.0, "highest_NQR_line_MHz": 3.48}, "Pd7": {"Vzz_1e21_V_per_m2": -0.75, "asymmetry": 0.88, "isotope": "105Pd", "quadrupole_coupling_size_MHz": 11.9, "highest_NQR_line_MHz": 3.21}}}, "ground_state": {"method": "r²SCAN", "program": "our DFT code", "energy_above_hull_meV_per_atom": 26, "magnetic_order": "ferromagnetic", "kind_of_order_is_decided_in_this_method": false}, "notes_on_the_results": {"notes": ["The gradient at Pd1, Pd2, Pd3, Pd4, Pd5, Pd6 and Pd7 is what is left of large parts that cancel. In our repeats of gradients over 0.3 × 10²¹ V/m² that passed our other checks, our DFT code's and VASP's sizes differed by over a quarter at 3 of 36 sites of Pd and 12 of 55 of Pt.", "At Pd1, Pd2, Pd3, Pd4, Pd5, Pd6 and Pd7, a coarser mesh of k-points may change the gradient by up to a quarter, or by 0.04 × 10²¹ V/m² where it is small.", "Where the asymmetry is near 1, Vzz's sign and axis say little.", "The remaining notes are on the crystal's structure and ground state.", "The magnetic order is undecided, since the lowest states are too close to rank with confidence. DFT often gives a metal weak moments that the real one lacks, so this one's may not be real."]}, "run_times": {"this_property": ["Our DFT code, r²SCAN single point with electric field gradients, 2 runs (15 atoms, spin-polarised): 1.9 min (420 k-points) and 5.0 min (882 k-points) on 16 vCPUs (AMD EPYC)."]}}